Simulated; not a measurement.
{"formula": "La2AgO4", "space_group": "I4/mmm", "property": "Bader charges", "method": {"name": "r²SCAN, with Bader's analysis of the density", "program": "our DFT code", "known_error": "In our tests on over 100 crystals, our DFT code's and VASP's mean charges of an element differed by 0.01 e in the median, and by about 0.3 e at most, in perchlorates, where our DFT code's match a calculation with all the electrons."}, "notes": ["Sites are numbered by element in the order of the structure's list, and are given only where an element's atoms differ by 0.05 e or more.", "A Bader charge is not an oxidation state: in a salt it's usually smaller, and in an alloy it also counts how the atoms share the space.", "Our own script averages the atoms' charges, and gives any maximum of the density on a bond between two like atoms of a non-metal or metalloid to those atoms.", "Electrons between the atoms, as in an electride, count as an atom's unless the density has a maximum there."], "caution": "The crystal's structure or ground state is in some doubt; see the notes after the results.", "structure": {"cell": {"a": 4.155, "c": 12.364}, "sites": [["Ag", "2a", 0, 0, 0], ["La", "4e", 0, 0, 0.349], ["O", "4c", 0, 0.5, 0], ["O", "4d", 0, 0.5, 0.25]], "relaxed_in": "r²SCAN", "starting_structure": "a calculated one from the Alexandria database"}, "values": {"mean_charges_e": {"Ag": 0.84, "La": 2.12, "O": -1.27}, "charges_of_unlike_sites_e": {"O1": -1.18, "O2": -1.36}, "mean_basin_volumes_Å3": {"Ag": 17.1, "La": 18.3, "O": 13.3}}, "ground_state": {"method": "r²SCAN", "program": "our DFT code", "energy_above_hull_meV_per_atom": 0, "magnetic_order": "none"}, "notes_on_the_results": {"notes": ["The remaining notes are on the crystal's structure and ground state.", "By the formula's charges, there are holes on its Ag or its anions, which r²SCAN may spread too far. So the real crystal may have moments or a gap, as most other salts with such holes do in our calculations."]}, "run_times": {"this_property": ["Our DFT code, r²SCAN single point with Bader charges (7 atoms, 800 k-points): 13 s on 4 vCPUs (AMD EPYC)."]}}